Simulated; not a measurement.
{"formula": "Ra2Fe2OSe2F2", "space_group": "I4/mmm", "property": "band gap", "method": {"name": "HSE06, without phonons or spin–orbit coupling, but for the values that name the coupling", "program": "dft", "known_error": "In our tests on 44 magnetic insulators of 3d metals, HSE06 missed the measured gap, mostly an edge of absorption, by 0.7 eV on average, and was usually too wide."}, "notes": ["Whether the gap is direct is judged in the zone of the magnetic cell, which is 4 times as large as the crystal's primitive cell and folds its bands.", "Excitations within a partly filled d shell can absorb light far below this gap.", "That is with the moments along c, and is only an estimate, since a magnet's band edges may be other states in the two methods.", "The remaining notes are on the crystal's structure and ground state.", "Nearly all the compounds of Ra from which the hull is built are copies of like elements' compounds, so a missing competing phase is likelier than usual.", "r²SCAN can choose the wrong magnetic order, or give one to a crystal that really has none.", "r²SCAN puts the magnetic metals Cr, Fe and Co too low in energy beside many of their compounds, so this crystal's energy above the hull may be too high."], "values": {"band_gap_eV": 3.13, "gap_type": "indirect", "least_direct_gap_eV": 3.17, "band_gap_with_spin_orbit_eV": 3.13}, "structure": {"cell": {"a": 4.219, "c": 20.396}, "sites": [["Ra", "4e", 0, 0, 0.1675], ["Fe", "4c", 0, 0.5, 0], ["O", "2a", 0, 0, 0], ["Se", "4e", 0, 0, 0.4153], ["F", "4d", 0, 0.5, 0.25]], "relaxed_in": "r²SCAN", "starting_structure": "a guess, made by putting other elements into another crystal's structure, with its cell estimated from like compounds, by learned potentials and a fit to DFT's volumes"}, "ground_state": {"method": "r²SCAN", "program": "dft", "energy_above_hull_meV_per_atom": 56, "band_gap_eV": 0.82, "band_gap_with_spin_orbit_eV": 0.82, "magnetic_order": "antiferromagnetic"}, "notes_on_the_results": {"notes": ["Spin–orbit coupling doesn't change the gap in r²SCAN on this structure, and so is taken not to change HSE06's."]}, "run_times": {"this_property": ["HSE06 single point with band energies (36 atoms, 9 k-points, bands at 3 k-points, spin-polarised): 68 s on 32 vCPUs (Intel Xeon)."]}}